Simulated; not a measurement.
{"formula": "YSc4", "space_group": "I4/mmm", "property": "optical response and colour of a metal", "method": {"name": "r²SCAN", "program": "dft", "known_error": "In our tests on 21 metals, its reflectance near 633 nm missed the measured one by 4 percentage points in the median, but by 19 to 28 in copper, TiN and AuAl₂, and in an earlier test by 38 in VN."}, "notes": ["The spectrum is that of independent particles, without local fields or spin–orbit coupling. The free electrons' damping isn't calculated, but taken as 0.1 eV. The transitions between bands are smeared by 0.1 eV, and their lifetimes, which would smooth peaks and dips, are left out.", "A reflectance is a flat surface's at normal incidence, and the colour is that of its mirror reflection in daylight. They and ε are means over polarisations. The film is free-standing and has that mean ε, and the sunlight is AM1.5G. The sphere is far smaller than the wavelength, and a value for a range is a mean over photon energy. The dip is the lowest clear local minimum from 390 to 750 nm, and its place is only rough.", "These are the figures of the magnetic order that is given, and can change much with that order. The plasma energy and colour can be far off if the moments are false. Its magnetic order, with its orbitals, has less symmetry than the structure, and so adds to any difference between polarisations. Domains, or warmth, would average that part out.", "The lowest plasmon is taken as the first energy at which ε₁ rises through zero with an ε₂ under 2, or under 5 if that zero is sharp. The strongest peak of energy loss can lie far higher. Over 8 eV ε₁ often grazes zero, so the plasmon can be many eV wide, and another zero could have counted. Its energy hasn't been tested against measurement.", "The remaining notes are on the crystal's structure and ground state.", "r²SCAN can give a metal moments that are too large, or that the real one lacks, and can choose the wrong order."], "caution": "The crystal's structure or ground state is in some doubt; see the notes after the results.", "structure": {"cell": {"a": 3.439, "c": 22.798}, "sites": [["Y", "2a", 0, 0, 0], ["Sc", "4e", 0, 0, 0.2033], ["Sc", "4e", 0, 0, 0.3926]], "relaxed_in": "r²SCAN", "starting_structure": "a calculated one from the Alexandria database"}, "values": {"unscreened_plasma_energy_of_free_electrons_eV": 2.44, "least_unscreened_plasma_energy_over_polarisations_eV": 1.48, "polarisation_of_plasmon_and_onset": "across c", "lowest_plasmon_eV": 12.69, "interband_onset_eV": null, "reflectance_percent": {"450 nm": 43, "550 nm": 46, "633 nm": 51, "650 nm": 52}, "permittivity_at_633_nm": {"ε1": -2.6, "ε2": 13}, "dip_in_reflectance": {"wavelength_nm": 410, "reflectance_percent": 42}, "interband_ε2": {"0.5 eV": 50, "0.75 eV": 35, "1 eV": 28, "1.25 eV": 25, "1.5 eV": 20, "2 eV": 12, "3 eV": 9.5, "5 eV": 3.4}, "plasmonic_quality_−ε1/ε2_at_633_nm": 0.2, "colour_CIELAB": {"L*": 74, "a*": 2, "b*": 4, "C*": 4}, "sunlight_absorbed_by_an_opaque_piece_percent": 47, "daylight_through_a_10_nm_film_percent": 37, "width_of_hyperbolic_range_eV": 0.0, "absorption_of_a_small_sphere_in_water_um2_per_um3": {"400 to 700 nm": 23, "700 to 1350 nm": 6.8}, "mean_interband_ε2_from_800_to_2500_nm": 30}, "ground_state": {"method": "r²SCAN", "program": "dft", "energy_above_hull_meV_per_atom": 79, "magnetic_order": "ferrimagnetic"}, "notes_on_the_results": {"notes": ["The free electrons' plasma energy is 2.44 eV (2.8 across c and 1.5 along c). The plasmon is given for light polarised across c, where the crystal conducts best. That polarisation's ε₁ first rises through zero at 0.88 eV, but with an ε₂ of 30 that is too damped to count as a plasmon. The lowest zero that is sharp, or has little loss, is the plasmon at 12.69 eV. By axis, the lowest plasmons are: none under 8 eV (a zero at 0.88 eV is too damped) across c and 5.42 eV (a zero at 1.14 eV is too damped) along c.", "Up to 8 eV, the mean ε₂ of the transitions between bands has local peaks of 5.5 at 6.6 eV and 4.4 at 7.4 eV. For light polarised across c, the ε₂ of the transitions between bands is already over 1 at 0.3 eV, the lowest energy that is looked at, so no onset is given. A clear window, in which it stays under 1 just above the plasmon, is looked for only where the plasmon lies under 5 eV.", "At 633 nm, depending on the polarisation, it reflects 52% across c and 50% along c, a contrast of 2 points.", "Between 0.5 and 5 eV, a small sphere of it in water absorbs with its most prominent peak at 4.80 eV, where its cross-section for each volume is 120 μm² per μm³ and ε is −2.5 + 3.1i for the polarisation that absorbs most. The sphere's plasmon needs ε₁ near −3.5 and a small ε₂.", "From 5.42 eV to 6.02 eV, ε₁ is negative for one polarisation and positive for another, and that is the widest of several such stretches. But to count as hyperbolic it has to be larger in size than ε₂ in both, and no such range is 0.05 eV wide. Within that stretch it comes nearest at 5.56 eV, where ε is −1.0 + 3.5i across c and 0.71 + 2.2i along c.", "The remaining notes are on the crystal's structure and ground state.", "In its magnetic order, a distortion shifts atoms by up to 0.03 Å, which is averaged out in the structure that is given."]}, "run_times": {"this_property": ["r²SCAN single point with independent-particle optics (5 atoms, 675 k-points, 93 bands, k·p interpolation between the k-points, spin-polarised): 2.5 min on 4 vCPUs (Intel Xeon)."]}}